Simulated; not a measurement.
{"formula": "RbMgInBr6", "space_group": "P-31c", "property": "refractive index and optical absorption", "method": {"name": "r²SCAN+rVV10 by independent particles, moved to HSE06's gap, without excitons, local fields, phonons or spin–orbit coupling", "program": "dft", "known_error": "In our tests on 54 crystals with direct gaps over 1.2 eV, it missed the refractive index measured below the gap by 3% on average, while Abbe numbers were about a quarter too high, and absorption near the edge was often only half the measured."}, "notes": ["The onsets rest on HSE06's gap, which is too narrow in such halides, and leave out excitons, which lower a real edge and so take back part of that error. In our tests on five, that gap lay from 1.5 eV under the measured edge of absorption to 0.3 above it.", "The remaining notes are on the crystal's structure and ground state.", "The gap of a halide in r²SCAN+rVV10 is typically 25 to 35% too narrow, by our tests."], "caution": "Some of these results are doubtful; see the notes after them.", "values": {"refractive_index_at_long_wavelengths": 1.78, "electronic_permittivity": 3.17, "refractive_index_at_589_nm": 1.82, "refractive_index_at_589_nm_by_polarisation": {"across c": 1.83, "along c": 1.8}, "birefringence_at_long_wavelengths": 0.024, "birefringence_at_589_nm": 0.031, "abbe_number": 26, "onset_of_direct_absorption_at_1_per_μm_eV": 4.16, "onset_above_band_gap_eV": 0.05, "onset_of_direct_absorption_at_10_per_μm_eV": 4.42, "direct_absorption_at_589_nm_per_μm": 0, "efficiency_of_an_ideal_solar_cell_0.5_μm_thick_by_direct_absorption_percent": 0.0}, "structure": {"cell": {"a": 6.895, "c": 15.059}, "sites": [["Rb", "2b", 0, 0, 0], ["Mg", "2c", "1/3", "2/3", 0.25], ["In", "2d", "2/3", "1/3", 0.25], ["Br", "12i", 0.0019, 0.3686, 0.1475]], "relaxed_in": "r²SCAN+rVV10", "starting_structure": "a calculated one from the Alexandria database"}, "ground_state": {"method": "r²SCAN+rVV10", "program": "dft", "energy_above_hull_meV_per_atom": 25, "magnetic_order": "none"}, "notes_on_the_results": {"notes": ["Every transition is moved up by 0.66 eV, which makes the least direct gap 4.12 eV, as in HSE06. That is also its band gap, to within 0.02 eV.", "The transition across r²SCAN+rVV10's least direct gap, at Γ, is weak: its Kane energy 2|p|²/m is 0.89 eV, as a mean over polarisations (1.3 across c and 0.00 along c). That is summed over the 2 transitions within about 0.03 eV of the lowest. The first transition at that point whose mean Kane energy is 1 eV or more lies 0.10 eV higher.", "Some polarisation reaches 1 per μm at 4.14 eV, and at 4.35 eV all of them do, a spread of 0.20 eV. By axis, it is first reached at 4.14 eV across c and 4.35 eV along c.", "Up to 11 eV, the mean ε₂, smoothed by 0.1 eV, has peaks of 1.4 at 4.5 eV, 1.0 at 5.6 eV, 3.7 at 6.8 eV and 5.3 at 8.3 eV.", "Spin–orbit coupling, which is left out, narrows the least direct gap by 0.16 eV, and may move the onsets by as much."]}, "run_times": {"this_property": ["HSE06 single point with band energies (18 atoms, 12 k-points, bands at 3 k-points): 33 s on 16 vCPUs (Intel Xeon).", "r²SCAN+rVV10 single point with independent-particle optics (18 atoms, 32 k-points, 180 bands, k·p interpolation between the k-points): 33 s on 4 vCPUs (AMD EPYC).", "r²SCAN+rVV10 single point with independent-particle optics (18 atoms, 32 k-points, 1 k-point for the optics, 43 empty bands): 18 s on 4 vCPUs (AMD EPYC).", "Together these used 12 vCPU-minutes."]}}